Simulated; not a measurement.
{"formula": "YTi2Ge2", "space_group": "I4/mmm", "property": "Bader charges", "method": {"name": "r²SCAN, with Bader's analysis of the density", "program": "our DFT code", "known_error": "In our tests on over 100 crystals, our DFT code's and VASP's mean charges of an element differed by 0.01 e in the median, and by about 0.3 e at most, in perchlorates, where our DFT code's match a calculation with all the electrons."}, "notes": ["A Bader charge is not an oxidation state: in a salt it's usually smaller, and in an alloy it also counts how the atoms share the space.", "Our own script averages the atoms' charges, and gives any maximum of the density on a bond between two like atoms of a non-metal or metalloid to those atoms.", "Electrons between the atoms, as in an electride, count as an atom's unless the density has a maximum there.", "The remaining notes are on the crystal's structure and ground state.", "r²SCAN can give a metal moments that are too large, or that the real one lacks, and can choose the wrong order."], "values": {"mean_charges_e": {"Y": 1.67, "Ti": 0.95, "Ge": -1.79}, "mean_basin_volumes_Å3": {"Y": 16.3, "Ti": 13.5, "Ge": 26.6}}, "structure": {"cell": {"a": 4.058, "c": 11.721}, "sites": [["Y", "2a", 0, 0, 0], ["Ti", "4d", 0, 0.5, 0.25], ["Ge", "4e", 0, 0, 0.3932]], "relaxed_in": "r²SCAN", "starting_structure": "a calculated one from the Open Quantum Materials Database"}, "ground_state": {"method": "r²SCAN", "program": "our DFT code", "energy_above_hull_meV_per_atom": 70, "magnetic_order": "antiferromagnetic"}, "run_times": {"this_property": ["Our DFT code, r²SCAN single point with Bader charges (10 atoms, 576 k-points, spin-polarised): 17 s on 16 vCPUs (AMD EPYC)."]}}